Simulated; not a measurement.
{"material": "amorphous SiO₂/largely crystalline HfO₂ with an oxide layer of 75% V and 25% Ti", "family": "dipole layers between amorphous silica and largely crystalline hafnia", "design": {"dopant": "V", "codopant": "Ti", "share": 25}, "added_cations_1e14_per_cm2": {"Ti": 1.81, "V": 5.44}, "method": "Learned potentials made this structure. NEP89 quenched the two films, and PET-MAD relaxed them, and then, with every mass set to 25 u, melted the middle of the stack at 5000 K, held it at 3200 K for 4.5 ps, cooled it to 1400 K in 9 ps and then to 100 K, and relaxed it. r²SCAN at 500 eV (PAW, Γ point, dipole correction) then relaxed it for up to 12 steps, towards 0.12 eV/Å. Atoms tagged 0 stayed where the potentials put them, and those tagged 2 moved as one body. The undoped stacks' and crystalline oxides' values were calculated beforehand in the DFT code, with the same PAW files. A threshold shift is the vacuum step of a blank, which is the same stack with a layer of HfO₂, less this stack's.", "check_against_measurements": "This method missed its check: for six elements, differences between mean shifts were 0.32 V off, where 0.25 was allowed and predicting no change gives 0.44. That supports a large change's direction, and not its size. The other quantities are unchecked. Measured with Ti alone, in other stacks: about +0.25 V for 1 nm of its oxide (Maeng et al., Applied Physics Letters 96, 082905, 2010). No measured shift was compared for V.", "limits": "There is no silicon channel, gate metal or fixed charge, and the layer was put at the interface by hand. The potentials have no explicit long-range electrostatics. PET-MAD's energies favour large dipoles more than r²SCAN's do, so it probably exaggerates differences between layers. The slab's free faces can set its gap. The melt's height is fixed by an assumed volume for each oxide, which the added thickness mostly repeats.", "note": "This is one small glass. Its step scatters from glass to glass by 0.6 to 1.2 V, depending on the layer, so only the mean of many is a prediction. A state's shares are as the DFT code divides it among the atoms, and another division would give other shares.", "zero_of_the_shifts": "The blank only adds HfO₂ to HfO₂, which should shift nothing, yet its vacuum step lies 0.26 ± 0.05 V from that of the stack with no layer, for an unknown cause. So the zero of these shifts is unsure by about that much, and those from the blank were mostly more negative than the measured ones. This layer's mean shift is negative from the blank and positive from the stack with no layer, so the calculation doesn't show which way it moves a threshold.", "threshold_shift_of_all_cells_V": {"mean": -0.222, "standard_error": 0.061, "cells": 125, "mean_from_the_stack_with_no_layer": 0.061}, "r2SCAN": {"vacuum_step_hafnia_less_silica_eV": -1.513, "slab_gap_eV": 2.63, "highest_filled_state_shares": {"O": 0.95, "Si": 0.0, "Hf": 0.04, "Ti": 0.0, "V": 0.0}, "lowest_empty_state_shares": {"O": 0.26, "Si": 0.0, "Hf": 0.04, "Ti": 0.0, "V": 0.69}, "threshold_shift_V": 0.514, "largest_force_left_eV_per_angstrom": 0.087, "dopants": {"Ti": {"effective_coordination_number": 4.44, "oxygen_bond_angstrom": 1.877, "share_of_its_oxygens_on_Si": 0.0, "share_of_its_oxygens_on_Hf": 0.44}, "V": {"effective_coordination_number": 3.82, "oxygen_bond_angstrom": 1.721, "share_of_its_oxygens_on_Si": 0.09, "share_of_its_oxygens_on_Hf": 0.57}}, "Si_O_Si_bridges": 47, "oxygens_on_one_Si": 2, "O_O_bonds": 0}, "structure_from_the_learned_potentials": {"cell_angstrom": [10.5, 10.5, 30.0], "elements": "O O Si Si Si Si O Si O O O Si O O O O O O O O Si Si Si Si O O O O O O O Si O O O O O O Si O Si O O O Si Si Si Si O O Si Si Si O O O Si O O O O O O Si Si Si O O O O O O Hf O O O Hf O Hf O O Hf Hf O Hf O O O O Hf O Hf Hf O O O O O O O O O O O O O O O O Hf O O Hf Hf O Hf O O O O Hf Hf Hf O Hf Hf Hf Hf O O O O O O Hf O O O O Hf Hf O O Hf O Ti O O V O V O O O O O V O O O O V O V Ti O O V O O O", "tags": "010000111110011101010010010000100010011011011011111011111011000100110000112111222221222122211122112221212111111212222112121212211211222112112121111111111111111111111111111", "positions_angstrom": [[1.488, 1.186, 7.029], [3.583, 1.487, 9.889], [5.208, 3.607, 6.374], [2.001, 6.512, 8.594], [0.108, 1.765, 7.724], [2.524, 10.424, 6.804], [9.396, 1.502, 11.626], [7.959, 0.839, 11.959], [3.143, 3.247, 11.718], [3.806, 0.622, 12.347], [5.488, 4.162, 12.317], [10.142, 4.735, 8.024], [2.964, 9.984, 8.322], [9.044, 8.03, 10.348], [4.727, 9.668, 10.355], [7.666, 10.248, 10.803], [0.076, 7.246, 5.23], [8.787, 9.372, 17.231], [6.92, 10.474, 6.242], [5.658, 9.282, 12.865], [5.449, 0.636, 6.576], [6.545, 5.991, 6.515], [4.09, 4.572, 11.59], [3.738, 6.014, 6.238], [5.057, 3.62, 7.99], [6.592, 3.684, 9.961], [7.717, 6.801, 5.759], [5.443, 2.107, 5.897], [2.614, 6.814, 5.406], [1.752, 9.341, 5.872], [2.215, 7.074, 10.103], [5.653, 4.68, 9.053], [9.348, 0.839, 7.215], [1.266, 7.563, 7.598], [7.904, 7.899, 12.765], [9.539, 5.99, 7.203], [3.376, 6.123, 7.823], [3.274, 8.493, 12.115], [8.672, 4.918, 10.783], [9.103, 8.836, 6.345], [4.384, 9.645, 11.952], [0.265, 2.015, 9.31], [10.342, 3.314, 7.244], [1.363, 6.897, 15.394], [6.686, 3.387, 11.566], [9.23, 7.217, 6.159], [2.999, 1.669, 11.392], [7.14, 9.137, 13.493], [4.46, 5.082, 10.078], [9.196, 4.472, 9.336], [0.096, 1.096, 10.624], [4.172, 0.146, 9.201], [2.501, 7.141, 11.711], [8.215, 3.82, 11.869], [7.441, 6.055, 10.784], [1.171, 7.152, 12.647], [8.481, 7.1, 11.512], [7.96, 9.428, 8.439], [1.456, 1.182, 11.462], [6.677, 1.822, 11.941], [6.523, 4.466, 5.948], [3.907, 4.44, 5.81], [3.986, 0.092, 6.056], [8.716, 9.496, 9.847], [1.427, 7.761, 5.982], [8.323, 10.082, 7.013], [7.754, 1.671, 16.227], [3.338, 5.84, 12.222], [5.176, 6.732, 6.048], [1.083, 5.178, 8.634], [6.45, 5.825, 8.166], [5.37, 0.556, 8.195], [7.64, 1.723, 20.695], [4.053, 8.617, 19.296], [7.522, 4.221, 22.948], [2.29, 7.902, 17.612], [5.797, 9.544, 19.536], [9.239, 5.559, 20.993], [7.523, 8.002, 24.327], [0.527, 6.755, 22.745], [4.022, 4.227, 22.957], [5.773, 5.338, 23.231], [4.02, 8.005, 24.332], [7.412, 8.252, 19.066], [5.773, 0.094, 23.239], [0.522, 4.226, 22.957], [9.272, 1.456, 24.72], [9.195, 8.123, 20.891], [2.271, 1.461, 24.727], [4.022, 2.757, 24.351], [5.772, 1.458, 24.717], [0.42, 6.973, 20.661], [7.452, 6.903, 20.65], [9.97, 2.646, 14.938], [2.272, 9.153, 24.764], [2.272, 3.906, 24.77], [7.503, 0.355, 19.169], [9.316, 2.881, 20.933], [9.269, 3.901, 24.769], [0.525, 9.48, 22.947], [4.015, 1.508, 22.764], [4.849, 1.541, 16.412], [2.271, 6.711, 24.71], [2.145, 8.072, 20.75], [7.521, 1.503, 22.762], [2.294, 2.922, 20.921], [7.311, 5.341, 19.232], [0.507, 3.101, 19.098], [2.008, 4.966, 17.218], [2.169, 4.315, 19.38], [4.823, 0.851, 18.921], [4.01, 6.756, 22.746], [9.212, 9.504, 19.357], [0.524, 8.003, 24.332], [5.774, 9.149, 24.759], [2.272, 0.099, 23.245], [7.522, 9.476, 22.941], [0.281, 8.194, 18.954], [5.748, 5.644, 21.139], [4.021, 9.48, 22.947], [9.259, 4.186, 19.312], [0.522, 2.756, 24.352], [3.968, 1.715, 20.596], [9.274, 6.706, 24.699], [2.064, 9.317, 19.053], [9.272, 5.337, 23.231], [2.272, 5.343, 23.236], [4.0, 7.026, 20.661], [5.771, 0.432, 21.153], [5.775, 3.903, 24.77], [5.785, 8.11, 21.014], [2.42, 0.357, 20.865], [5.77, 6.709, 24.697], [0.524, 1.508, 22.764], [7.522, 2.754, 24.348], [2.256, 5.59, 21.046], [9.213, 0.346, 21.078], [9.271, 9.146, 24.757], [5.688, 3.068, 20.51], [6.49, 1.594, 17.691], [9.274, 0.093, 23.24], [0.416, 0.209, 19.193], [7.521, 6.75, 22.743], [0.574, 1.682, 20.597], [7.98, 0.015, 13.338], [8.53, 5.844, 16.095], [9.52, 6.258, 14.453], [2.667, 0.134, 17.52], [7.336, 8.676, 16.791], [4.158, 5.386, 19.254], [0.662, 6.211, 14.065], [9.649, 5.932, 11.64], [7.824, 4.335, 15.041], [9.162, 4.283, 17.15], [5.734, 3.623, 17.955], [6.11, 9.735, 17.375], [8.714, 3.088, 15.797], [2.332, 2.458, 16.117], [10.186, 10.184, 9.932], [0.527, 5.648, 19.082], [7.121, 8.879, 15.068], [3.401, 1.602, 17.262], [7.158, 6.898, 16.697], [5.725, 4.474, 19.391], [1.04, 6.712, 17.378], [3.831, 4.489, 15.24], [7.843, 2.744, 18.918], [2.354, 4.153, 15.65], [9.776, 6.826, 16.932], [1.302, 4.587, 14.233], [3.292, 2.711, 18.678]]}, "structure_after_r2SCAN": {"cell_angstrom": [10.5, 10.5, 30.0], "elements": "O O Si Si Si Si O Si O O O Si O O O O O O O O Si Si Si Si O O O O O O O Si O O O O O O Si O Si O O O Si Si Si Si O O Si Si Si O O O Si O O O O O O Si Si Si O O O O O O Hf O O O Hf O Hf O O Hf Hf O Hf O O O O Hf O Hf Hf O O O O O O O O O O O O O O O O Hf O O Hf Hf O Hf O O O O Hf Hf Hf O Hf Hf Hf Hf O O O O O O Hf O O O O Hf Hf O O Hf O Ti O O V O V O O O O O V O O O O V O V Ti O O V O O O", "tags": "010000111110011101010010010000100010011011011011111011111011000100110000112111222221222122211122112221212111111212222112121212211211222112112121111111111111111111111111111", "positions_angstrom": [[1.488, 1.186, 7.029], [3.595, 1.487, 9.895], [5.208, 3.607, 6.374], [2.001, 6.512, 8.594], [0.108, 1.765, 7.724], [2.524, 10.424, 6.804], [9.402, 1.474, 11.655], [7.957, 0.819, 11.972], [3.166, 3.242, 11.724], [3.798, 0.602, 12.346], [5.514, 4.16, 12.32], [10.142, 4.735, 8.024], [2.964, 9.984, 8.322], [9.029, 8.034, 10.367], [4.7, 9.645, 10.347], [7.66, 10.248, 10.802], [0.076, 7.246, 5.23], [8.478, 9.16, 17.33], [6.92, 10.474, 6.242], [5.635, 9.24, 12.82], [5.449, 0.636, 6.576], [6.545, 5.991, 6.515], [4.115, 4.565, 11.595], [3.738, 6.014, 6.238], [5.057, 3.62, 7.99], [6.596, 3.681, 9.96], [7.717, 6.801, 5.759], [5.443, 2.107, 5.897], [2.614, 6.814, 5.406], [1.752, 9.341, 5.872], [2.194, 7.037, 10.128], [5.653, 4.68, 9.053], [9.348, 0.839, 7.215], [1.266, 7.563, 7.598], [7.907, 7.883, 12.797], [9.539, 5.99, 7.203], [3.376, 6.123, 7.823], [3.217, 8.484, 12.119], [8.675, 4.927, 10.781], [9.103, 8.836, 6.345], [4.345, 9.619, 11.939], [0.242, 2.009, 9.315], [10.342, 3.314, 7.244], [1.293, 6.493, 15.464], [6.704, 3.379, 11.563], [9.23, 7.217, 6.159], [3.008, 1.667, 11.395], [7.096, 9.116, 13.486], [4.467, 5.076, 10.083], [9.195, 4.482, 9.336], [0.094, 1.091, 10.631], [4.172, 0.146, 9.201], [2.482, 7.099, 11.744], [8.233, 3.814, 11.855], [7.435, 6.057, 10.798], [1.187, 7.023, 12.729], [8.473, 7.099, 11.526], [7.96, 9.428, 8.439], [1.462, 1.189, 11.455], [6.692, 1.821, 11.955], [6.523, 4.466, 5.948], [3.907, 4.44, 5.81], [3.986, 0.092, 6.056], [8.711, 9.496, 9.85], [1.427, 7.761, 5.982], [8.323, 10.082, 7.013], [7.397, 1.537, 16.27], [3.38, 5.834, 12.24], [5.176, 6.732, 6.048], [1.083, 5.178, 8.634], [6.45, 5.825, 8.166], [5.37, 0.556, 8.195], [7.244, 1.45, 20.772], [3.679, 8.365, 19.399], [7.135, 3.915, 23.025], [1.973, 7.61, 17.742], [5.438, 9.255, 19.587], [8.867, 5.268, 21.059], [7.136, 7.696, 24.404], [0.141, 6.45, 22.822], [3.636, 3.921, 23.034], [5.386, 5.032, 23.308], [3.634, 7.699, 24.409], [7.069, 7.98, 19.167], [5.386, -0.212, 23.316], [0.136, 3.92, 23.034], [8.885, 1.15, 24.796], [8.824, 7.832, 21.002], [1.885, 1.155, 24.804], [3.635, 2.451, 24.428], [5.386, 1.152, 24.794], [0.054, 6.694, 20.738], [7.078, 6.625, 20.732], [9.778, 2.424, 15.204], [1.886, 8.847, 24.84], [1.886, 3.6, 24.847], [7.129, 0.092, 19.242], [8.924, 2.599, 21.024], [8.882, 3.596, 24.846], [0.138, 9.174, 23.024], [3.628, 1.202, 22.841], [4.505, 1.254, 16.477], [1.884, 6.405, 24.787], [1.776, 7.792, 20.848], [7.134, 1.198, 22.839], [1.918, 2.625, 21.003], [6.92, 5.076, 19.306], [0.115, 2.836, 19.19], [1.683, 4.655, 17.329], [1.787, 4.024, 19.456], [4.474, 0.589, 18.966], [3.624, 6.45, 22.823], [8.841, 9.226, 19.474], [0.138, 7.697, 24.408], [5.388, 8.843, 24.836], [1.886, -0.207, 23.321], [7.136, 9.17, 23.017], [-0.084, 7.943, 19.064], [5.369, 5.347, 21.218], [3.634, 9.174, 23.024], [8.877, 3.92, 19.398], [0.136, 2.45, 24.428], [3.594, 1.414, 20.665], [8.887, 6.4, 24.776], [1.689, 9.063, 19.162], [8.886, 5.031, 23.308], [1.885, 5.037, 23.312], [3.628, 6.75, 20.746], [5.386, 0.129, 21.217], [5.389, 3.597, 24.846], [5.411, 7.82, 21.083], [2.061, 0.055, 20.921], [5.384, 6.403, 24.774], [0.137, 1.202, 22.841], [7.136, 2.448, 24.424], [1.861, 5.301, 21.118], [8.817, 0.059, 21.166], [8.884, 8.841, 24.834], [5.323, 2.773, 20.6], [6.146, 1.327, 17.741], [8.887, -0.213, 23.317], [0.036, -0.046, 19.296], [7.134, 6.444, 22.82], [0.184, 1.42, 20.685], [7.948, -0.014, 13.349], [8.34, 5.671, 16.022], [9.449, 6.045, 14.423], [2.295, -0.129, 17.605], [7.065, 8.505, 16.761], [3.787, 5.101, 19.346], [0.597, 5.969, 14.052], [9.65, 5.94, 11.644], [7.689, 4.155, 14.991], [8.804, 4.147, 17.226], [5.358, 3.335, 18.047], [5.792, 9.46, 17.405], [8.436, 2.904, 15.9], [2.048, 2.253, 16.192], [10.183, 10.177, 9.941], [0.154, 5.385, 19.137], [6.979, 8.845, 15.058], [3.058, 1.326, 17.339], [6.962, 6.732, 16.606], [5.35, 4.19, 19.481], [0.768, 6.405, 17.451], [3.59, 4.271, 15.4], [7.482, 2.479, 18.988], [2.086, 3.946, 15.702], [9.582, 6.666, 16.854], [1.156, 4.307, 14.163], [2.919, 2.417, 18.766]]}, "run_times": ["melt and quench of 2 cells with the learned potential PET-MAD, 64 runs (171 atoms): 2,806 to 5,474 s each on 4 vCPUs (AMD EPYC, Intel Xeon).", "r²SCAN relaxation, 127 runs (171 atoms): 115 to 875 s each on 16 vCPUs (AMD EPYC, Intel Xeon).", "HSE06 single point, 4 runs (171 atoms): 516 to 1,240 s each on 16 vCPUs (AMD EPYC, Intel Xeon)."]}